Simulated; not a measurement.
{"conductor": "NiAl (CsCl type)", "boundary": "Σ5 (310)[001] symmetric tilt boundary", "disorientation_deg": 36.9, "guest": "Cu in place of Al", "series": ["The resistance that guests add to the Σ5 (310)[001] symmetric tilt boundary of NiAl (CsCl type)", "The resistance that Cu adds to conductors' grain boundaries"], "method": "Landauer transmission at zero bias between two semi-infinite perfect crystals, from plane-wave PAW DFT in our DFT code, in r²SCAN, PBEsol and LAK (the meta-GGA of Lebeda, Aschebrock and Kümmel), all on one structure. The junction's potential comes from a slab of 110 atoms, with about 15 Å or more of each crystal, k-points that span 38 Å or more, a Gaussian smearing of 0.1 eV and no search for lower electronic states. Each crystal's potential comes from a bulk run of its own. The plane waves fade out smoothly around 480 eV in r²SCAN, 360 eV in PBEsol and 570 eV in LAK. The conductance per area, G, is averaged over the electrons' energies at 300 K, with the atoms at rest, and is summed over 1,021 inequivalent k-points in r²SCAN, which the program refined. With G₁ and G₂ the perfect crystals' ballistic conductances, the specific resistance is 1/G − (1/G₁ + 1/G₂)/2, a formula that takes the arriving electrons' directions to be randomised. 1 fΩ m² is 10⁻¹⁵ Ω m². Those sizes and methods are of the cell with 3.86 guests per nm². The clean boundary has the same cutoffs, in its own repeat.", "structure_found_by": "The clean boundary is flat, ordered and at 0 K. 664 trials on interatomic potentials, ranked by the learned potential PET-MAD, proposed its forms, at the crystal's own composition. r²SCAN relaxed the best in a periodic bicrystal, whose boundaries are about 13 Å apart, and this is the lowest that ended soundly, or the simplest that ties with it. It was then set between two perfect crystals at r²SCAN's lattice, which were held at the offset of that bicrystal's grains, and r²SCAN relaxed the 19 Å between them again, in a slab with about 7 Å or more of each. At 1.29 guests per nm², a learned potential proposed the guest's sites, r²SCAN relaxed 4 of them, and the lowest sound one was taken. Each denser cell starts from that site in a smaller repeat, with no new search, so it needn't be the lowest form at its coverage, and whether it would form wasn't calculated. Every cell was relaxed as a bicrystal with guests at one of its two boundaries, whose grains could part and slide, and then between perfect crystals as the clean one was. The guests are an ordered array, and not a random one. The dilute guest had no moment over 0.1 μB, so no cell has spin.", "tests": "On 15 ordered grain boundaries in 11 conductors, 25 Å of each crystal in the slab changed the resistance by at most 0.5%. Relaxing a region about 10 Å thicker around each of those boundaries changed its resistance by at most 2%. As a second code, SIESTA with TBtrans repeated 200 of our smaller ordered boundaries in PBEsol, on the same structures and by the same formula. Of those, 95 had a guest, and 183 were drawn at random. It gave no result on 2 more. Our DFT code's whole resistance differed from SIESTA's by a median 1.3%, and by at most 20%. In seven null tests, in which the guest was the host's own atom in a shaken supercell, the resistance came within 1.5% of the clean boundary's, and our margin for a real change is twice that. Without the refined run, what the guests add in the main method moved by a median 0.2% of the clean boundary's resistance, and by at most 3%, in 51 cells of 19 cases. A null test at copper's coherent twin was then 3.6% off, so without that run the margin is 7% at a boundary that reflects under a tenth.", "lab_check": "We found no usable measurement of what a known amount of an impurity adds to a boundary's resistance. On elemental metals' clean boundaries this method missed its lab check, as in earlier studies, since real polycrystals resisted up to several times as much.", "the_dilute_site": {"about": "In r²SCAN, PBEsol and RPBE, on r²SCAN's structures, scaled to each method's lattice, at a fixed length and at 0 K. A negative energy favours the boundary over the guest's lowest such site in the bulk. In 20 tests, twice the area moved such an energy by about 0.04 eV on average (3 to 6% of the mean size), and by 0.2 eV at most. The lab check above isn't of these energies.", "sort": "in place of Al", "distance_from_the_boundary's_plane_A": 1.26, "segregation_energy_eV": {"r²SCAN": -0.52, "PBEsol": -0.51, "RPBE": -0.46}}, "by_coverage": [{"guests_per_nm2": 1.29, "guests'_spacing_along_their_rows_and_between_those_A": [8.6, 9.0], "doubts": ["Some of these results are doubtful; see the notes after them."], "results": {"r²SCAN": {"specific_resistance_fOhm_m2": 0.546, "conductance_per_fOhm_m2": 0.6471, "perfect_crystal's_ballistic_conductance_per_fOhm_m2": 1.0, "percent_of_channels_reflected": 35.3, "program's_estimate_of_the_k_sum's_error_in_the_conductance_percent": 0.8}, "PBEsol": {"specific_resistance_fOhm_m2": 0.535, "conductance_per_fOhm_m2": 0.6543, "perfect_crystal's_ballistic_conductance_per_fOhm_m2": 1.01, "percent_of_channels_reflected": 35.0, "program's_estimate_of_the_k_sum's_error_in_the_conductance_percent": 0.8}, "LAK": {"specific_resistance_fOhm_m2": 0.561, "conductance_per_fOhm_m2": 0.64, "perfect_crystal's_ballistic_conductance_per_fOhm_m2": 0.998, "percent_of_channels_reflected": 35.9, "program's_estimate_of_the_k_sum's_error_in_the_conductance_percent": 0.8}}, "clean_boundary's_specific_resistance_fOhm_m2": {"r²SCAN": 0.575, "PBEsol": 0.556, "LAK": 0.595}, "added_resistance_fOhm_m2": {"r²SCAN": -0.028, "PBEsol": -0.021, "LAK": -0.034}, "added_as_percent_of_the_clean": {"r²SCAN": -5, "PBEsol": -4, "LAK": -6}, "agreement": "All 3 methods with a value have it lower the resistance, by 4% to 6%.", "in_r²SCAN": {"guest's_neighbours_within_1.25_times_its_shortest_bonds_A": {"Al": [2.39, 2.65, 2.66, 2.8, 2.8, 2.96], "Ni": [2.46, 2.46, 2.52, 2.52, 2.63, 2.63]}, "widening_over_the_clean_boundary_A": -0.03, "grains'_slide_from_the_start_A": 0.02, "largest_change_in_a_distance_under_3.5_A_from_the_start_A": 0.02, "guest's_Bader_charge_e": "left out, as the program doubted its basins"}, "notes_on_the_results": {"doubts": ["In r²SCAN and PBEsol and LAK this cell or the clean one lacks the second, refined self-consistent run, so their difference is less sure."]}}, {"guests_per_nm2": 3.86, "guests'_spacing_along_their_rows_and_between_those_A": [2.9, 9.0], "doubts": ["Some of these results are doubtful; see the notes after them."], "results": {"r²SCAN": {"specific_resistance_fOhm_m2": 0.554, "conductance_per_fOhm_m2": 0.6438, "perfect_crystal's_ballistic_conductance_per_fOhm_m2": 1.0, "percent_of_channels_reflected": 35.6, "program's_estimate_of_the_k_sum's_error_in_the_conductance_percent": 0.6}, "PBEsol": {"specific_resistance_fOhm_m2": 0.549, "conductance_per_fOhm_m2": 0.6481, "perfect_crystal's_ballistic_conductance_per_fOhm_m2": 1.01, "percent_of_channels_reflected": 35.6, "program's_estimate_of_the_k_sum's_error_in_the_conductance_percent": 0.6}, "LAK": {"specific_resistance_fOhm_m2": 0.558, "conductance_per_fOhm_m2": 0.6409, "perfect_crystal's_ballistic_conductance_per_fOhm_m2": 0.998, "percent_of_channels_reflected": 35.8, "program's_estimate_of_the_k_sum's_error_in_the_conductance_percent": 0.6}}, "clean_boundary's_specific_resistance_fOhm_m2": {"r²SCAN": 0.575, "PBEsol": 0.556, "LAK": 0.595}, "added_resistance_fOhm_m2": {"r²SCAN": -0.021, "PBEsol": -0.007, "LAK": -0.037}, "added_as_percent_of_the_clean": {"r²SCAN": -4, "PBEsol": -1, "LAK": -6}, "agreement": "The change is within our margin of 3% in some of the methods.", "in_r²SCAN": {"guest's_neighbours_within_1.25_times_its_shortest_bonds_A": {"Al": [2.36, 2.65, 2.67, 2.97], "Ni": [2.44, 2.44, 2.5, 2.5, 2.63, 2.63], "Cu": [2.86, 2.86]}, "widening_over_the_clean_boundary_A": -0.1, "grains'_slide_from_the_start_A": 0.08, "largest_change_in_a_distance_under_3.5_A_from_the_start_A": 0.11, "guest's_Bader_charge_e": -0.44}, "notes_on_the_results": {"doubts": ["In r²SCAN and PBEsol and LAK this cell or the clean one lacks the second, refined self-consistent run, so their difference is less sure."]}}], "the_boundary": {"about": "In r²SCAN, for the clean boundary in the periodic bicrystal. A bond joins unlike atoms within 3.1 Å. An atom is disturbed if its neighbours lie, as a root mean square, over a tenth of the shortest bond from their places in either grain.", "lattice_constants_A": [2.864, 2.864, 2.864], "energy_J_m2": 1.22, "excess_volume_A3_per_A2": 0.39, "repeat's_area_A2": 25.9, "the_boundary's_plane_is": "a mirror", "disturbed_atoms_per_nm2": 38.6, "net_bonds_missing_per_nm2": 15.4, "shortest_distances_A": {"bicrystal": {"Al–Al": 2.55, "Al–Ni": 2.41, "Ni–Ni": 2.36}, "bulk": {"Al–Al": 2.86, "Al–Ni": 2.48, "Ni–Ni": 2.86}}}, "structure_at_3.86_guests_per_nm2": {"guest's_place_among_the_atoms_between_counted_from_0": 18, "repeat_in_the_plane_A": [[2.8638, 0.0, 0.0], [0.0, 9.056, 0.0]], "lower_crystal": {"fills_the_heights_below_A": 3.375, "vectors_A": [[2.8638, 0.0, 0.0], [0.0, 9.056, 0.0], [0.0, -2.7168, 0.9056]], "atoms_A": [["Ni", 0.001, 5.421, 4.733], ["Al", 1.433, 4.515, 6.544]]}, "atoms_between_A": [["Al", 1.433, 3.607, 3.835], ["Ni", 0.001, 8.137, 3.813], ["Al", 1.433, 0.896, 4.734], ["Ni", 0.001, 5.424, 4.733], ["Al", 1.433, 7.241, 5.636], ["Ni", 0.001, 2.703, 5.656], ["Ni", 0.001, 0.009, 6.548], ["Al", 1.432, 4.519, 6.548], ["Ni", 0.001, 6.321, 7.446], ["Al", 1.432, 1.799, 7.474], ["Al", 1.432, 8.157, 8.323], ["Ni", 0.001, 3.616, 8.351], ["Al", 1.432, 5.425, 9.307], ["Ni", 0.001, 0.876, 9.318], ["Ni", 0.001, 7.3, 10.04], ["Al", 1.432, 2.705, 10.168], ["Ni", 0.0, 4.437, 11.091], ["Al", 1.432, 8.973, 11.198], ["Cu", 1.432, 6.367, 11.782], ["Ni", 0.001, 1.79, 11.872], ["Al", 1.432, 3.666, 13.009], ["Ni", 0.001, 8.154, 13.071], ["Al", 1.432, 6.382, 14.139], ["Ni", 0.0, 1.917, 14.216], ["Al", 1.432, 0.056, 14.855], ["Ni", 0.0, 4.545, 14.964], ["Ni", 0.001, 7.314, 15.88], ["Al", 1.432, 2.787, 15.919], ["Ni", 0.001, 0.942, 16.743], ["Al", 1.432, 5.489, 16.786], ["Al", 1.432, 8.208, 17.675], ["Ni", 0.001, 3.696, 17.716], ["Al", 1.432, 1.865, 18.582], ["Ni", 0.001, 6.405, 18.597], ["Ni", 0.001, 0.061, 19.47], ["Al", 1.432, 4.596, 19.516], ["Al", 1.432, 7.312, 20.407], ["Ni", 0.001, 2.772, 20.396], ["Al", 1.432, 0.96, 21.303], ["Ni", 0.001, 5.497, 21.326], ["Al", 1.432, 3.677, 22.214], ["Ni", 0.001, 8.208, 22.23]], "upper_crystal": {"fills_the_heights_above_A": 22.671, "vectors_A": [[-2.8638, 0.0, 0.0], [0.0, -9.056, 0.0], [0.0, 2.7168, 0.9056]], "atoms_A": [["Ni", 2.864, 3.682, 17.69], ["Al", 1.432, 4.588, 19.501]]}}, "run_times": ["r²SCAN relaxation between two leads, in our DFT code (74 atoms): 13 s on one H200.", "r²SCAN relaxation of a bicrystal and its third vector, in our DFT code (168 atoms): 294 s on 32 vCPUs (Intel Xeon).", "r²SCAN relaxation of a bicrystal and its third vector, in our DFT code (168 atoms): 9 s on one H200.", "r²SCAN relaxation between two leads, in our DFT code, 2 runs (74 to 222 atoms): 210 to 386 s each on 32 vCPUs (Intel Xeon).", "r²SCAN transmission in our DFT code (330 atoms): 421 s on one H100.", "PBEsol transmission in our DFT code (330 atoms): 349 s on one H100.", "LAK transmission in our DFT code (330 atoms): 494 s on one H100.", "r²SCAN transmission in our DFT code, 2 runs (110 atoms): 701 to 1,611 s each on 32 vCPUs (AMD EPYC 9755, Intel Xeon).", "PBEsol transmission in our DFT code, 2 runs (110 atoms): 634 to 1,499 s each on 32 vCPUs (AMD EPYC 9755, Intel Xeon).", "LAK transmission in our DFT code, 2 runs (110 atoms): 536 to 1,864 s each on 32 vCPUs (AMD EPYC, AMD EPYC 9755).", "r²SCAN relaxation of a bicrystal and its third vector, in our DFT code, 2 runs (56 atoms): 21 to 48 s each on 16 vCPUs (AMD EPYC)."]}